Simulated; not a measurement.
{"formula": "LaZn2Al", "space_group": "Amm2", "property": "electric field gradients and quadrupole couplings", "method": {"name": "r²SCAN", "program": "dft", "known_error": "In our tests on 74 crystals, 83 quadrupole couplings of various elements lay typically 10% from the measured ones, and within 25% four times in five, though small ones can be far off."}, "notes": ["The gradients are for atoms at rest. Vzz is the tensor's principal value of largest size. A coupling is the size of eQVzz/h, for the isotope's tabulated quadrupole moment Q (Stone, IAEA, INDC(NDS)-0833, 2021). A site's number counts its element's sites in the structure's order."], "caution": "Some of these results are doubtful; see the notes after them.", "values": {"sites": {"La1": {"Vzz_1e21_V_per_m2": 5.98, "asymmetry": 0.61, "isotope": "139La", "quadrupole_coupling_size_MHz": 29.8, "highest_NQR_line_MHz": 6.14}, "La2": {"Vzz_1e21_V_per_m2": 3.03, "asymmetry": 0.06, "isotope": "139La", "quadrupole_coupling_size_MHz": 15.1, "highest_NQR_line_MHz": 3.23}, "Zn1": {"Vzz_1e21_V_per_m2": -1.1, "asymmetry": 0.92, "isotope": "67Zn", "quadrupole_coupling_size_MHz": 3.25, "highest_NQR_line_MHz": 0.871}, "Zn2": {"Vzz_1e21_V_per_m2": 1.38, "asymmetry": 0.38, "isotope": "67Zn", "quadrupole_coupling_size_MHz": 4.08, "highest_NQR_line_MHz": 1.19}, "Zn3": {"Vzz_1e21_V_per_m2": -2.2, "asymmetry": 0.01, "isotope": "67Zn", "quadrupole_coupling_size_MHz": 6.5, "highest_NQR_line_MHz": 1.95}, "Al": {"Vzz_1e21_V_per_m2": -0.93, "asymmetry": 0.53, "Vzz_axis": "at 44° to its shortest bond (to Al)", "isotope": "27Al", "quadrupole_coupling_size_MHz": 3.3, "highest_NQR_line_MHz": 0.943}}}, "structure": {"cell": {"a": 6.704, "b": 4.669, "c": 10.553}, "sites": [["La", "2a", 0, 0, 0], ["La", "2b", 0.5, 0, 0.2034], ["Zn", "2a", 0, 0, 0.3011], ["Zn", "2b", 0.5, 0, 0.899], ["Zn", "4c", 0.3127, 0, 0.4817], ["Al", "4c", 0.1941, 0, 0.7184]], "relaxed_in": "r²SCAN", "starting_structure": "a calculated one from the Alexandria database"}, "ground_state": {"method": "r²SCAN", "program": "dft", "energy_above_hull_meV_per_atom": 73, "magnetic_order": "none"}, "notes_on_the_results": {"notes": ["By Löwdin's projections, Al's p orbital along the axis of Vzz holds 0.91 electrons, and the two across it 0.91 each on average. These counts move charge from anions to cations, so they compare only between sites with like neighbours, and to about 0.03 electron. In our tests an imbalance of under 0.2 electron followed the gradient poorly.", "At La1, La2, Zn1, Zn2 and Zn3, a coarser mesh of k-points may change the gradient by up to a quarter, or by 0.04 × 10²¹ V/m² where it is small.", "Where the asymmetry is near 1, Vzz's sign and axis say little.", "The remaining notes are on the crystal's structure and ground state.", "Another structure of this formula, one from Alexandria in space group Cmcm, lies 36 meV per atom below the crystal."]}, "run_times": {"this_property": ["r²SCAN single point with electric field gradients, 2 runs (8 atoms): 17 s (1,120 k-points) and 65 s (2,304 k-points) on 16 vCPUs (Intel Xeon).", "r²SCAN single point (8 atoms, 576 k-points): 74 s on 4 vCPUs (Intel Xeon).", "Together these used 27 vCPU-minutes."]}}